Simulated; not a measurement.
{"series": "Selective deposition: each precursor, with no inhibitor, on two surfaces. The first is bare Cu(111), and the second is β-Si₃N₄(0001) with 6.0 Cl and 6.0 NH per nm²", "what_changes": "the precursor", "about": "These values are gathered from the members' own records, and the series may have further members that aren't given here. A pair of members is compared in the methods that have both. The methods disagree on it if two put it in opposite orders, each by more than any stated margin, and it's otherwise too close to tell if one is within that margin. Signs are counted likewise. A percentage is null where the mean size is within the margin. Agreement between methods doesn't show that they're right.", "quantities": [{"quantity": "the precursor's binding energy on the first clean surface less that on the second, in eV, which is negative where the first binds it more strongly", "methods_and_checks": ["Plane-wave PAW DFT, on periodic slabs. Learned potentials quenched any glass and proposed the poses and paths, and r²SCAN+rVV10 refined the lowest, so it gives the structures, bond lengths and charges. The other functionals' energies are single points on those structures, with hybrids only where the slab has a gap. A lower pose or path may exist, and only a few sorts of first reaction were searched. This method's transition states missed our check against measurements: r²SCAN+rVV10 put 18 of 19, mostly of small molecules on silicon and metals, lower against the gas than experiments do, and was off by 0.38 eV on average (76% of their mean size, or 3.7 decades in a rate at 250 °C), and rev-vdW-DF2 by 0.30 eV (59%). A second check judged r²SCAN+rVV10's mean errors by pass marks that we fixed beforehand. Its measurements are mostly of small molecules, and its desorptions mostly of weakly bound ones, near 200 K. The 55 free-energy barriers to desorption from metals were 22% off, mostly too high, which passes, but is no better than guessing one value for all (rev-vdW-DF2 was 30% off, mostly too low, and misses). Without Au and Ag r²SCAN+rVV10's error is 32%, which would miss. The 31 on bare oxides and graphite were 18% off, which passes (rev-vdW-DF2 was 29% off, and misses). The 20 prefactors of desorption were 1.5 decades off, mostly too high, which only just passes, but is no better than guessing one value for all. The 16 free-energy barriers to a first reaction on metals were 26% off, mostly too low, which misses (rev-vdW-DF2 was 26% off, mostly too low, and misses). The 14 free-energy barriers to a layer's decomposition on metals were 51% off, mostly too high, which misses, and is no better than guessing one value for all (rev-vdW-DF2 was 50% off, and misses). The worst was four times too high, in a perfect layer that left its fragments no free site, and 3 more layers gave no value. The 10 chances that a precursor reacts at a collision were 4.2 decades off, too high in 8, which misses, and is no better than guessing one value for all (rev-vdW-DF2 was 4.0 decades off, too high in 8, and misses). About half of those references are our estimates from the dose that saturates a face, whereas the calculation is for its best site. The 12 chances that H₂ or CH₄ reacts at a collision with a metal were 1.6 decades off, too high in 12, which passes (rev-vdW-DF2 was 1.0 decades off, too high in 10, and passes). The 43 full layers' densities were 27% off, which misses. On metals the outcome was right for 42 of 43 molecules that react on heating, and 18 of 27 that leave whole, which misses. Another 5 of its slowest cases hadn't ended. No rate was checked for a precursor of Mo, Ru or Hf, on a native oxide, or for any precursor on a layer. These are calculated steps on ideal slabs, and no forecast of whether or where a film grows, even where the methods agree. A rule that we built on such steps called 22 of 50 published cases of selective deposition rightly (44%), where always saying “no selectivity” gets 25."], "members": [{"member": "Hf(NEtMe)₄ [tetrakis(ethylmethylamido)hafnium]", "r²SCAN+rVV10": -1.26, "rev-vdW-DF2": -0.73, "optB88-vdW": -0.64}, {"member": "HfCl₄ [hafnium tetrachloride]", "r²SCAN+rVV10": -0.91, "rev-vdW-DF2": -0.43, "optB88-vdW": -0.34}, {"member": "HfCp(NMe₂)₃ [(cyclopentadienyl)tris(dimethylamido)hafnium]", "note": "Its binding on Cu(111) has these doubts. The bound molecule comes within 2.3 Å of its periodic image, so its energy includes that contact.", "r²SCAN+rVV10": -0.74, "rev-vdW-DF2": -0.26, "optB88-vdW": -0.21}], "agreement": {"margin": 0.05, "all methods": {"on_each_member's_sign": {"agree": 3, "disagree": 0}, "on_each_pair's_order": {"agree": 3, "disagree": 0}}, "rev-vdW-DF2 against r²SCAN+rVV10": {"on_each_member's_sign": {"agree": 3, "disagree": 0}, "on_each_pair's_order": {"agree": 3, "disagree": 0}, "mean_difference": 0.497, "mean_absolute_difference_as_percent_of_the_mean_size": 51.2, "mean_absolute_difference_in_changes_between_members_as_percent_of_their_mean_size": 9.6}, "optB88-vdW against r²SCAN+rVV10": {"on_each_member's_sign": {"agree": 3, "disagree": 0}, "on_each_pair's_order": {"agree": 3, "disagree": 0}, "mean_difference": 0.573, "mean_absolute_difference_as_percent_of_the_mean_size": 59.1, "mean_absolute_difference_in_changes_between_members_as_percent_of_their_mean_size": 17.3}}}]}